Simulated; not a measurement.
{"formula": "La3LuSe6", "space_group": "Pnnm", "property": "relaxed structure and ground state", "method": {"name": "revPBE", "program": "dft", "in_general": "The crystal is relaxed with density functional theory in a plane-wave PAW code, using revPBE, a GGA functional, with spin. DFT starts from a learned potential's guess (PET-MAD or PET-OMat) where that lies near the starting structure, and from the starting structure too where the guess goes far. A few collinear magnetic orders are tried wherever a moment survives, and the relaxation keeps the starting symmetry unless such an order lowers it. All this is at 0 K, for perfectly ordered crystals, without zero-point energy, spin–orbit coupling, a Hubbard U or long-range dispersion forces."}, "values": {"volume_Å3_per_atom": 28.21, "density_g_per_cm3": 6.27, "formation_energy_eV_per_atom": -1.935, "band_gap_eV": 0.61, "least_direct_gap_eV": 0.61, "magnetic_order": "none"}, "structure": {"cell": {"a": 14.898, "b": 17.937, "c": 4.222}, "sites": [["La", "4g", 0.2492, 0.1022, 0], ["La", "4g", 0.3176, 0.8503, 0], ["La", "4g", 0.4536, 0.2805, 0], ["Lu", "2a", 0, 0, 0], ["Lu", "2c", 0, 0.5, 0], ["Se", "4g", 0.1059, 0.2475, 0], ["Se", "4g", 0.1218, 0.887, 0], ["Se", "4g", 0.1858, 0.7098, 0], ["Se", "4g", 0.1875, 0.4777, 0], ["Se", "4g", 0.4081, 0.5779, 0], ["Se", "4g", 0.4785, 0.1046, 0]], "relaxed_in": "revPBE", "starting_structure": "a measured one from the Crystallography Open Database", "before_relaxation": {"space_group": "Pnnm", "cell": {"a": 14.62, "b": 17.574, "c": 4.154}, "sites": [["La", "4g", 0.2483, 0.0998, 0], ["La", "4g", 0.3191, 0.8488, 0], ["La", "4g", 0.4509, 0.2814, 0], ["Lu", "2a", 0, 0, 0], ["Lu", "2c", 0, 0.5, 0], ["Se", "4g", 0.105, 0.2457, 0], ["Se", "4g", 0.1255, 0.8902, 0], ["Se", "4g", 0.1866, 0.7102, 0], ["Se", "4g", 0.1875, 0.4764, 0], ["Se", "4g", 0.4091, 0.5785, 0], ["Se", "4g", 0.4767, 0.1051, 0]]}}, "measured": ["Measured at 193 K: a = 14.620 Å, b = 17.574 Å and c = 4.154 Å (Jin et al., Inorganic Chemistry, 2007; COD 4338937). The relaxed volume is 5.7% larger. In the measured cell, the relaxed fractional coordinates put every atom within 0.08 Å of its measured place."], "notes_on_the_results": {"notes": ["Relaxed La₃LuSe₆: space group Pnnm, 40 atoms in the primitive cell, 28.21 Å³ per atom, 6.27 g/cm³", "Neighbours: La1 has 8 Se at 3.02 to 3.42 Å. La2 has 7 Se at 2.99 to 3.19 Å. La3 has 8 Se at 3.06 to 3.27 Å. Lu1 and Lu2 have 6 Se at 2.72 to 2.88 Å [LuSe₆ octahedron, angles 84 to 96°]. Se1 and Se3 have 5 La at 3.02 to 3.37 Å. Se2 has 1 Lu at 2.72 Å and 3 La (1 at 2.99 and 2 at 3.06 Å). Se4 has 1 Lu at 2.82 Å and 4 La (2 at 3.11 and 2 at 3.21 Å). Se5 and Se6 have 2 Lu at 2.84 to 2.88 Å and 3 La at 3.14 to 3.42 Å.", "Formation energy: −1.935 eV per atom, from double hcp La (space group P6_3/mmc), hcp Lu (space group P6_3/mmc) and trigonal Se (space group P3_121).", "Magnetism: no moments survive from a start with parallel spins.", "Band gap (revPBE): 0.61 eV, direct, at Γ."]}, "run_times": {"this_calculation": ["The learned potential PET-MAD, first guess at the structure, which DFT may not use (40 atoms): 10 s on 4 vCPUs (AMD EPYC).", "revPBE single point (40 atoms, 8 k-points, spin-polarised): 57 s on 4 vCPUs (AMD EPYC).", "revPBE single point, 2 runs (40 atoms): 19 s (40 k-points) and 21 s (48 k-points) on 16 vCPUs (AMD EPYC).", "revPBE relaxation (40 atoms, 16 k-points, 6 steps): 32 s on 16 vCPUs (AMD EPYC).", "revPBE single point with band energies, 2 runs (40 atoms, 24 k-points): 17 s (bands at 4 k-points) and 59 s (bands at 51 k-points) on 16 vCPUs (AMD EPYC).", "Together these used 44 vCPU-minutes."]}}